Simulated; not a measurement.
{"formula": "Rb5SiO4(OH)", "space_group": "C2/m", "property": "Seebeck coefficient against doping and temperature", "of": {"carriers": "electrons"}, "method": {"name": "Boltzmann equation at a constant relaxation time, on HSE06's bands with spin–orbit coupling, as our own script fitted them to its levels and r²SCAN's", "program": "The DFT code and BoltzTraP2 26.3.1", "known_error": "In our only tests with gaps over 1 eV in r²SCAN, on three oxides and TiCoSb, whose gaps reach 2.2 eV, it fell short of all 14 measured coefficients, typically by a third. Our checks add no k-points between the lines that a note describes, so a value can occasionally be off by several times what they show, above all where many bands cross near an edge, as in a supercell."}, "notes": ["Each mass is that of one parabolic band with as many electrons and the same conductivity or Seebeck coefficient.", "The values without an axis are for grains of all orientations side by side. In so low a symmetry the axes are the conductivity's principal ones, which are found anew at each doping and temperature.", "While one sign of carrier conducts, the coefficient depends on how the relaxation time changes with energy, and not on its length. The second set of values has scattering in proportion to the density of states, which in doped crystals missed measurements by more, nearly always falling short, and sometimes had the wrong sign.", "The highest power factor is sought among the dopings of 10¹⁷ to 10²¹ per cm³ that give the coefficient the carriers' own sign, and leave the Fermi level within 0.5 eV of the gap.", "Doping only moves the Fermi level in the static crystal's bands, which is crude at 10²¹ per cm³. Phonon drag and polarons are left out, and whether the crystal can be so doped or so heated isn't calculated.", "The remaining notes are on the crystal's structure and ground state.", "The gap in r²SCAN is typically 20 to 30% too narrow, by our tests."], "caution": "Some of these results are doubtful; see the notes after them.", "values": {"net_doping_per_cm3": [1e+18, 1e+19, 1e+20, 1e+21], "seebeck_coefficient_microvolt_per_K": {"300 K": [-394, -204, -63, null], "600 K": [-483, -288, -115, null], "900 K": [-535, -338, -154, null]}, "seebeck_coefficient_with_scattering_by_density_of_states_microvolt_per_K": {"300 K": [-349, -163, -39, null], "600 K": [-435, -242, -78, null], "900 K": [-485, -289, -110, null]}, "seebeck_coefficient_by_axis_microvolt_per_K": {"best conducting": {"300 K": [-394, -204, -64, null], "600 K": [-484, -289, -118, null], "900 K": [-538, -342, -160, null]}, "second": {"300 K": [-394, -204, -64, null], "600 K": [-484, -289, -118, null], "900 K": [-538, -342, -159, null]}, "third": {"300 K": [-393, -203, -62, null], "600 K": [-480, -285, -109, null], "900 K": [-526, -328, -140, null]}}, "conductivity_over_relaxation_time_1e18_per_ohm_m_s": {"300 K": [0.06, 0.6, 5.7, null], "600 K": [0.058, 0.58, 5.5, null], "900 K": [0.056, 0.56, 5.3, null]}, "conductivity_over_relaxation_time_by_axis_1e18_per_ohm_m_s": {"best conducting": {"300 K": [0.064, 0.64, 6.1, null], "600 K": [0.062, 0.62, 5.9, null], "900 K": [0.06, 0.6, 5.8, null]}, "second": {"300 K": [0.061, 0.61, 5.8, null], "600 K": [0.059, 0.59, 5.7, null], "900 K": [0.057, 0.57, 5.5, null]}, "third": {"300 K": [0.056, 0.55, 5.2, null], "600 K": [0.053, 0.53, 5.0, null], "900 K": [0.05, 0.5, 4.6, null]}}, "fermi_level_above_the_conduction_band_bottom_eV": {"300 K": [-0.05, 0.02, 0.16, null], "600 K": [-0.16, -0.04, 0.15, null], "900 K": [-0.29, -0.11, 0.12, null]}, "conductivity_mass_in_electron_masses": {"300 K": [0.47, 0.47, 0.5, null], "600 K": [0.48, 0.49, 0.51, null], "900 K": [0.51, 0.51, 0.53, null]}, "seebeck_mass_in_electron_masses": {"300 K": [0.46, 0.46, 0.46, null], "600 K": [0.46, 0.46, 0.46, null], "900 K": [0.46, 0.46, 0.46, null]}, "highest_power_factor_over_relaxation_time_1e10_W_per_m_K2_s": {"300 K": 2.8, "600 K": 7.5, "900 K": 13}, "doping_at_that_power_factor_per_cm3": {"300 K": 3e+19, "600 K": 7e+19, "900 K": 1e+20}, "seebeck_coefficient_at_that_power_factor_microvolt_per_K": {"300 K": -132, "600 K": -140, "900 K": -148}, "gap_of_these_bands_eV": 4.29}, "structure": {"cell": {"a": 7.381, "b": 10.773, "c": 11.957, "beta": 106.26}, "sites": [["Rb", "4g", 0, 0.1924, 0], ["Rb", "4i", 0.2311, 0, 0.4694], ["Rb", "4i", 0.2874, 0, 0.8969], ["Rb", "8j", 0.1526, 0.2598, 0.3017], ["H", "4h", 0, 0.2879, 0.5], ["Si", "4i", 0.3294, 0, 0.1957], ["O", "4h", 0, 0.1985, 0.5], ["O", "4i", 0.1084, 0, 0.2019], ["O", "4i", 0.4783, 0, 0.3276], ["O", "8j", 0.1303, 0.3753, 0.875]], "relaxed_in": "r²SCAN", "starting_structure": "a calculated one from the Materials Project"}, "ground_state": {"method": "r²SCAN", "program": "dft", "energy_above_hull_meV_per_atom": 0, "magnetic_order": "none"}, "notes_on_the_results": {"notes": ["The bands are r²SCAN's, corrected by a fit to HSE06's own levels at 36 k-points. Near the edges the fit misses a point that is left out of it by about 2 meV, on average.", "The bands have a gap of 4.29 eV, against a gap of 3.36 eV in r²SCAN with spin–orbit coupling.", "Within 0.3 eV of their bottom, the conduction bands have minima at Γ (one valley).", "The sums count the calculated bands' states within 1.2 eV of the band edges, with BoltzTraP2's limit on the Fermi function's argument (fd._FD_XMAX) set to 60. For the second set, our script finds the mean squared velocity at each energy in bins of 0.005 meV, on up to eight randomly shifted k-meshes.", "BoltzTraP2 interpolated the bands from 306 k-points that symmetry leaves distinct, and misses further points near the edges by about 1 meV. The crystal's lattice planes lie up to 11.5 Å apart, so each k-point near a band edge was put on a line of 12 across the zone, at right angles to those planes. As a check, the sums were repeated with lines of half as many, and with a Fourier series that is smoother from one line to the next, each time with other random shifts. That changes the given tables of Seebeck coefficients and conductivities by 1% or less, with a coefficient's size taken as at least 86 μV/K and at most 500.", "A null Seebeck coefficient at one doping is where the Fermi level would lie over 0.5 eV beyond the gap, which wasn't calculated."]}, "run_times": {"this_property": ["r²SCAN+SOC single point with band energies, 5 runs (24 atoms, 24 k-points): from 10 s (bands at 10 k-points) to 64 s (bands at 82 k-points) on 16 vCPUs, summing to 3.1 min.", "Gaussian-process model of a hybrid's correction to the bands, 3 runs: 1 to 2 s each on 4 vCPUs (Intel Xeon), summing to 4 s.", "HSE06+SOC single point with band energies, 3 runs (24 atoms, 12 k-points, light settings): from 1.8 min to 2.2 min (both of those: bands at 9 k-points) on 32 vCPUs (Intel Xeon), summing to 6.1 min.", "r²SCAN+SOC single point with band energies, 3 runs (24 atoms, 24 k-points): from 96 s to 2.2 min (both of those: bands at 67 k-points) on 16 vCPUs (Intel Xeon), summing to 5.7 min.", "BoltzTraP2, band interpolation and Boltzmann transport, 3 runs (24 atoms, 14 bands): from 17 s to 18 s (both of those: 306 irreducible k-points) on 4 vCPUs (AMD EPYC), summing to 53 s.", "BoltzTraP2, band interpolation and search for valleys (24 atoms, 14 bands, 110 irreducible k-points): 3 s on 4 vCPUs (AMD EPYC).", "Together these used 5.7 vCPU-hours."]}}